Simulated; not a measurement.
{"formula": "Ag3VTe4", "space_group": "P-43m", "property": "spin–orbit splittings at the band edges", "method": {"name": "r²SCAN with spin–orbit coupling", "program": "dft", "known_error": "In our tests on 11 semiconductors with no atom heavier than tellurium, r²SCAN's split-off energies were typically 5% under the measured ones (in Carrier and Wei, arXiv:cond-mat/0403409), while its gaps are usually too narrow, and its spin splittings have had only one test against measurement (Sakano et al., arXiv:1205.3005)."}, "notes": ["The bands, and so the gap, were made self-consistent with spin–orbit coupling, with no atom moved.", "Coordinates of k are in the reciprocal axes of the conventional cell.", "The remaining notes are on the crystal's structure and ground state.", "r²SCAN+rVV10 puts Cu's and Ag's filled d levels too high, so such a compound's gap is typically 0.6 to 1.1 eV too narrow, and can close."], "values": {"r²SCAN_gap_without_the_coupling_eV": 0.67, "r²SCAN_gap_with_the_coupling_eV": 0.57, "valence_top_at": "near k = (0.49, 0.49, 0.49)", "conduction_bottom_at": "Γ", "valence_split_off_energy_eV": 0.29, "valence_spin_splitting_meV": 4, "conduction_spin_splitting_meV": 0}, "structure": {"cell": {"a": 6.316}, "sites": [["Ag", "3c", 0, 0.5, 0.5], ["V", "1b", 0.5, 0.5, 0.5], ["Te", "4e", 0.2602, 0.2602, 0.2602]], "relaxed_in": "r²SCAN+rVV10", "starting_structure": "a calculated one, made by putting other elements into a structure from the Materials Project or the Crystallography Open Database and relaxing it with the learned potential PET-OMat"}, "ground_state": {"method": "r²SCAN+rVV10", "program": "dft", "energy_above_hull_meV_per_atom": 105, "magnetic_order": "none"}, "notes_on_the_results": {"notes": ["Without the coupling, the valence edge at R is a threefold level. With it, the edge there is fourfold, counting spins, and a twofold level lies 292 meV lower, which is the split-off energy.", "Without the coupling, the conduction edge isn't a threefold level that lies clear of the other bands, so it gets no split-off energy.", "Spins at the valence edge: the band's two branches lie 4.2 meV apart. The edge lies 0.021 Å⁻¹ from R, where time reversal makes them meet, and 1.8 meV higher than the band there. At R the level is fourfold, or nearly, so no one linear coefficient describes it. In the directions that were tried, a step of 0.004 Å⁻¹ parts the two levels nearest the gap as an α of up to 0.10 eV Å would, which doesn't count.", "Spins at the conduction edge: the band's two branches lie within 1 meV of each other. At Γ the level is fourfold, or nearly, so no one linear coefficient describes it."]}, "run_times": {"this_property": ["r²SCAN single point, 2 runs (8 atoms): 8 s (54 k-points) and 11 s (256 k-points) on 4 vCPUs (AMD EPYC).", "r²SCAN single point with band energies, 2 runs (8 atoms, 5×5×5 k-mesh): 15 s (bands at 36 k-points) and 16 s (bands at 26 k-points) on 4 vCPUs (AMD EPYC).", "r²SCAN+SOC single point with band energies (8 atoms, 54 k-points, with a search for the band edges over many further k-points): 58 s on 16 vCPUs (AMD EPYC).", "Together these used 19 vCPU-minutes."]}}